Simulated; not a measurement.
{"material": "amorphous Ti₀.₈Hf₀.₂O₂ on 4H-SiC", "family": "amorphous insulators on GaN and silicon carbide", "design": {"channel": "4H-SiC", "host": "Ti", "guest": "Hf", "share": 0.2, "nitrogen": 0}, "what": "one periodic stack of amorphous Ti₀.₈Hf₀.₂O₂ and 4H-SiC(0001), with two interfaces", "formula": "Hf6Ti24C120H24O72Si120", "method": "Quenched from the melt with the learned potential PET-MAD, and partly relaxed in r²SCAN with the channel's inner planes held. The barriers use this stack's line-up, HSE06 edges for the channel, and dielectric-dependent PBE0 edges for the vibrating glass. The channel is two mirrored halves, whose backs are capped with hydrogen and face each other across a gap.", "check_against_measurements": {"summary": "Barriers for holes were compared with 18 photoemission values from three groups, mostly of simple oxides on GaN. A change of insulator within one group's values was 0.63 eV off, against 1.03 eV for predicting no change, but among the metal oxides alone it was hardly better than predicting no change. Barriers for electrons failed the same check (1.6 eV off, no better than no change), and oxynitrides, the interface's own dipole and the other properties are unchecked.", "properties": {"barrier for holes": {"bar": "missed, with an error in a change of 0.63 eV, where 0.5 was allowed and predicting no change gives 1.03", "least_change_taken_as_resolved": "0.65 eV"}}, "failed": {"barrier for electrons": "an error in a change of 1.63 eV, against a bar of 0.50 and 1.60 for predicting no change"}}, "known_limit": "Against 12 measured cases on GaN and SiC, ten of this method's conduction edges were within about 0.8 eV, as often high as low. MgO's was about 3 eV too low, and that of an oxide of Al and Ti 1.5 eV too high. So a change in the barrier for electrons between insulators was no better than predicting none.", "caveats": ["By our own rule, a cell is partly crystallised if its cations' strongest Bragg peak is over half a perfect crystal's. Glassy ones have 0.15 to 0.4 of it, and some lie between.", "The hybrid's gaps of these glasses can miss those of real films by about 2 eV either way. Silica's is 9.9 eV against a measured 8.9 (Afanas'ev and Stesmans, 2000), and MgO's barriers on GaN are 2.3 eV for holes and 0.1 for electrons, against a measured 1.2 and 2.8 (Supardan and colleagues, 2019)."], "quench_ps": 13.8, "partly_crystallised": false, "strongest_bragg_peak_of_the_cations": 0.35, "barriers_ev": {"electrons": -0.241, "holes": 1.909}, "r2scan_gap_at_one_k_point_ev": 1.578, "largest_force_left_ev_angstrom": 0.357, "structure_from_learned_potential": {"lattice_angstrom": [[9.228, 5.328, 0.0], [-9.228, 5.328, 0.0], [0.0, 0.0, 43.087]], "sites_fractional": [["Si", 0.9937, 0.495, 0.6368], ["Si", 0.1694, 0.8337, 0.6342], ["Si", 0.0054, 0.9996, 0.6367], ["Si", 0.1629, 0.3385, 0.6365], ["Si", 0.3333, 0.6709, 0.6349], ["Si", 0.337, 0.1718, 0.6375], ["Si", 0.4944, 0.4991, 0.6363], ["Si", 0.6687, 0.8295, 0.6375], ["Si", 0.4984, 0.9989, 0.6354], ["Si", 0.6656, 0.3371, 0.6367], ["Si", 0.8412, 0.6679, 0.6359], ["Si", 0.8328, 0.1655, 0.6354], ["C", 0.1632, 0.6634, 0.6213], ["C", 0.3339, 0.0035, 0.6211], ["C", 0.1682, 0.1711, 0.6232], ["C", 0.3311, 0.5023, 0.6212], ["C", 0.5038, 0.834, 0.6214], ["C", 0.4996, 0.3357, 0.6214], ["C", 0.6683, 0.6638, 0.6228], ["C", 0.8348, 0.9977, 0.6228], ["C", 0.6657, 0.1679, 0.6224], ["C", 0.8329, 0.4998, 0.6211], ["C", 0.0025, 0.8344, 0.6205], ["C", 0.997, 0.3327, 0.6207], ["Si", 0.1655, 0.6654, 0.5775], ["Si", 0.3335, 0.0012, 0.5776], ["Si", 0.167, 0.1676, 0.5784], ["Si", 0.3327, 0.5001, 0.5776], ["Si", 0.5011, 0.8334, 0.5777], ["Si", 0.4999, 0.3337, 0.5778], ["Si", 0.6669, 0.6659, 0.5782], ["Si", 0.8335, 0.9993, 0.5782], ["Si", 0.6665, 0.1672, 0.578], ["Si", 0.8333, 0.5, 0.5776], ["Si", 0.0001, 0.8334, 0.5772], ["Si", 0.9996, 0.3335, 0.5774], ["C", 0.1667, 0.5, 0.5631], ["C", 0.3333, 0.8333, 0.5631], ["C", 0.1667, 1.0, 0.5631], ["C", 0.3333, 0.3333, 0.5631], ["C", 0.5, 0.6667, 0.5631], ["C", 0.5, 0.1667, 0.5631], ["C", 0.6667, 0.5, 0.5631], ["C", 0.8333, 0.8333, 0.5631], ["C", 0.6667, 1.0, 0.5631], ["C", 0.8333, 0.3333, 0.5631], ["C", 0.0, 0.6667, 0.5631], ["C", 0.0, 0.1667, 0.5631], ["Si", 0.1667, 0.5, 0.5191], ["Si", 0.3333, 0.8333, 0.5191], ["Si", 0.1667, 1.0, 0.5191], ["Si", 0.3333, 0.3333, 0.5191], ["Si", 0.5, 0.6667, 0.5191], ["Si", 0.5, 0.1667, 0.5191], ["Si", 0.6667, 0.5, 0.5191], ["Si", 0.8333, 0.8333, 0.5191], ["Si", 0.6667, 1.0, 0.5191], ["Si", 0.8333, 0.3333, 0.5191], ["Si", 0.0, 0.6667, 0.5191], ["Si", 0.0, 0.1667, 0.5191], ["C", 0.1667, 0.6667, 0.5045], ["C", 0.3333, 0.0, 0.5045], ["C", 0.1667, 0.1667, 0.5045], ["C", 0.3333, 0.5, 0.5045], ["C", 0.5, 0.8333, 0.5045], ["C", 0.5, 0.3333, 0.5045], ["C", 0.6667, 0.6667, 0.5045], ["C", 0.8333, 0.0, 0.5045], ["C", 0.6667, 0.1667, 0.5045], ["C", 0.8333, 0.5, 0.5045], ["C", 0.0, 0.8333, 0.5045], ["C", 0.0, 0.3333, 0.5045], ["Si", 0.1667, 0.6667, 0.4607], ["Si", 0.3333, 0.0, 0.4607], ["Si", 0.1667, 0.1667, 0.4607], ["Si", 0.3333, 0.5, 0.4607], ["Si", 0.5, 0.8333, 0.4607], ["Si", 0.5, 0.3333, 0.4607], ["Si", 0.6667, 0.6667, 0.4607], ["Si", 0.8333, 0.0, 0.4607], ["Si", 0.6667, 0.1667, 0.4607], ["Si", 0.8333, 0.5, 0.4607], ["Si", 0.0, 0.8333, 0.4607], ["Si", 0.0, 0.3333, 0.4607], ["C", 1.0, 0.5, 0.4462], ["C", 0.1667, 0.8333, 0.4462], ["C", 0.0, 0.0, 0.4462], ["C", 0.1667, 0.3333, 0.4462], ["C", 0.3333, 0.6667, 0.4462], ["C", 0.3333, 0.1667, 0.4462], ["C", 0.5, 0.5, 0.4462], ["C", 0.6667, 0.8333, 0.4462], ["C", 0.5, 1.0, 0.4462], ["C", 0.6667, 0.3333, 0.4462], ["C", 0.8333, 0.6667, 0.4462], ["C", 0.8333, 0.1667, 0.4462], ["Si", 1.0, 0.5, 0.4023], ["Si", 0.1667, 0.8333, 0.4023], ["Si", 0.0, 0.0, 0.4023], ["Si", 0.1667, 0.3333, 0.4023], ["Si", 0.3333, 0.6667, 0.4023], ["Si", 0.3333, 0.1667, 0.4023], ["Si", 0.5, 0.5, 0.4023], ["Si", 0.6667, 0.8333, 0.4023], ["Si", 0.5, 1.0, 0.4023], ["Si", 0.6667, 0.3333, 0.4023], ["Si", 0.8333, 0.6667, 0.4023], ["Si", 0.8333, 0.1667, 0.4023], ["C", 0.1667, 0.6667, 0.3876], ["C", 0.3333, 0.0, 0.3876], ["C", 0.1667, 0.1667, 0.3876], ["C", 0.3333, 0.5, 0.3876], ["C", 0.5, 0.8333, 0.3876], ["C", 0.5, 0.3333, 0.3876], ["C", 0.6667, 0.6667, 0.3876], ["C", 0.8333, 0.0, 0.3876], ["C", 0.6667, 0.1667, 0.3876], ["C", 0.8333, 0.5, 0.3876], ["C", 0.0, 0.8333, 0.3876], ["C", 0.0, 0.3333, 0.3876], ["H", 0.1667, 0.6667, 0.3628], ["H", 0.3333, 0.0, 0.3628], ["H", 0.1667, 0.1667, 0.3628], ["H", 0.3333, 0.5, 0.3628], ["H", 0.5, 0.8333, 0.3628], ["H", 0.5, 0.3333, 0.3628], ["H", 0.6667, 0.6667, 0.3628], ["H", 0.8333, 0.0, 0.3628], ["H", 0.6667, 0.1667, 0.3628], ["H", 0.8333, 0.5, 0.3628], ["H", 0.0, 0.8333, 0.3628], ["H", 0.0, 0.3333, 0.3628], ["Si", 0.9958, 0.5013, 0.9981], ["Si", 0.16, 0.8369, 0.9985], ["Si", 0.9973, 0.0039, 0.999], ["Si", 0.1705, 0.3458, 0.9984], ["Si", 0.3356, 0.674, 0.001], ["Si", 0.33, 0.1702, 0.9998], ["Si", 0.4991, 0.5055, 0.0003], ["Si", 0.6634, 0.8418, 0.9985], ["Si", 0.4924, 0.0035, 0.9992], ["Si", 0.6647, 0.3364, 0.0002], ["Si", 0.8328, 0.6738, 0.0001], ["Si", 0.8311, 0.1696, 0.0008], ["C", 0.1631, 0.6693, 0.0126], ["C", 0.3278, 0.002, 0.0143], ["C", 0.1641, 0.1727, 0.013], ["C", 0.3342, 0.5066, 0.0157], ["C", 0.4996, 0.8413, 0.0149], ["C", 0.4987, 0.3367, 0.014], ["C", 0.666, 0.6742, 0.0136], ["C", 0.8318, 0.0036, 0.0141], ["C", 0.6629, 0.1684, 0.0142], ["C", 0.8316, 0.5043, 0.0139], ["C", 0.9982, 0.8389, 0.0149], ["C", 0.9989, 0.3372, 0.0138], ["Si", 0.1656, 0.6669, 0.0576], ["Si", 0.3322, 0.9999, 0.0581], ["Si", 0.166, 0.1677, 0.0577], ["Si", 0.3334, 0.5009, 0.0587], ["Si", 0.5003, 0.8349, 0.0584], ["Si", 0.4998, 0.3338, 0.0582], ["Si", 0.6666, 0.6685, 0.058], ["Si", 0.8331, 0.0003, 0.0582], ["Si", 0.6658, 0.1666, 0.0583], ["Si", 0.8333, 0.5008, 0.0581], ["Si", 0.0001, 0.8346, 0.0584], ["Si", 0.0002, 0.3343, 0.058], ["C", 0.1667, 0.5, 0.0729], ["C", 0.3333, 0.8333, 0.0729], ["C", 0.1667, 1.0, 0.0729], ["C", 0.3333, 0.3333, 0.0729], ["C", 0.5, 0.6667, 0.0729], ["C", 0.5, 0.1667, 0.0729], ["C", 0.6667, 0.5, 0.0729], ["C", 0.8333, 0.8333, 0.0729], ["C", 0.6667, 1.0, 0.0729], ["C", 0.8333, 0.3333, 0.0729], ["C", 0.0, 0.6667, 0.0729], ["C", 0.0, 0.1667, 0.0729], ["Si", 0.1667, 0.5, 0.1169], ["Si", 0.3333, 0.8333, 0.1169], ["Si", 0.1667, 1.0, 0.1169], ["Si", 0.3333, 0.3333, 0.1169], ["Si", 0.5, 0.6667, 0.1169], ["Si", 0.5, 0.1667, 0.1169], ["Si", 0.6667, 0.5, 0.1169], ["Si", 0.8333, 0.8333, 0.1169], ["Si", 0.6667, 1.0, 0.1169], ["Si", 0.8333, 0.3333, 0.1169], ["Si", 0.0, 0.6667, 0.1169], ["Si", 0.0, 0.1667, 0.1169], ["C", 0.1667, 0.6667, 0.1315], ["C", 0.3333, 0.0, 0.1315], ["C", 0.1667, 0.1667, 0.1315], ["C", 0.3333, 0.5, 0.1315], ["C", 0.5, 0.8333, 0.1315], ["C", 0.5, 0.3333, 0.1315], ["C", 0.6667, 0.6667, 0.1315], ["C", 0.8333, 0.0, 0.1315], ["C", 0.6667, 0.1667, 0.1315], ["C", 0.8333, 0.5, 0.1315], ["C", 0.0, 0.8333, 0.1315], ["C", 0.0, 0.3333, 0.1315], ["Si", 0.1667, 0.6667, 0.1753], ["Si", 0.3333, 0.0, 0.1753], ["Si", 0.1667, 0.1667, 0.1753], ["Si", 0.3333, 0.5, 0.1753], ["Si", 0.5, 0.8333, 0.1753], ["Si", 0.5, 0.3333, 0.1753], ["Si", 0.6667, 0.6667, 0.1753], ["Si", 0.8333, 0.0, 0.1753], ["Si", 0.6667, 0.1667, 0.1753], ["Si", 0.8333, 0.5, 0.1753], ["Si", 0.0, 0.8333, 0.1753], ["Si", 0.0, 0.3333, 0.1753], ["C", 1.0, 0.5, 0.1898], ["C", 0.1667, 0.8333, 0.1898], ["C", 0.0, 0.0, 0.1898], ["C", 0.1667, 0.3333, 0.1898], ["C", 0.3333, 0.6667, 0.1898], ["C", 0.3333, 0.1667, 0.1898], ["C", 0.5, 0.5, 0.1898], ["C", 0.6667, 0.8333, 0.1898], ["C", 0.5, 1.0, 0.1898], ["C", 0.6667, 0.3333, 0.1898], ["C", 0.8333, 0.6667, 0.1898], ["C", 0.8333, 0.1667, 0.1898], ["Si", 1.0, 0.5, 0.2337], ["Si", 0.1667, 0.8333, 0.2337], ["Si", 0.0, 0.0, 0.2337], ["Si", 0.1667, 0.3333, 0.2337], ["Si", 0.3333, 0.6667, 0.2337], ["Si", 0.3333, 0.1667, 0.2337], ["Si", 0.5, 0.5, 0.2337], ["Si", 0.6667, 0.8333, 0.2337], ["Si", 0.5, 1.0, 0.2337], ["Si", 0.6667, 0.3333, 0.2337], ["Si", 0.8333, 0.6667, 0.2337], ["Si", 0.8333, 0.1667, 0.2337], ["C", 0.1667, 0.6667, 0.2484], ["C", 0.3333, 0.0, 0.2484], ["C", 0.1667, 0.1667, 0.2484], ["C", 0.3333, 0.5, 0.2484], ["C", 0.5, 0.8333, 0.2484], ["C", 0.5, 0.3333, 0.2484], ["C", 0.6667, 0.6667, 0.2484], ["C", 0.8333, 0.0, 0.2484], ["C", 0.6667, 0.1667, 0.2484], ["C", 0.8333, 0.5, 0.2484], ["C", 0.0, 0.8333, 0.2484], ["C", 0.0, 0.3333, 0.2484], ["H", 0.1667, 0.6667, 0.2732], ["H", 0.3333, 0.0, 0.2732], ["H", 0.1667, 0.1667, 0.2732], ["H", 0.3333, 0.5, 0.2732], ["H", 0.5, 0.8333, 0.2732], ["H", 0.5, 0.3333, 0.2732], ["H", 0.6667, 0.6667, 0.2732], ["H", 0.8333, 0.0, 0.2732], ["H", 0.6667, 0.1667, 0.2732], ["H", 0.8333, 0.5, 0.2732], ["H", 0.0, 0.8333, 0.2732], ["H", 0.0, 0.3333, 0.2732], ["O", 0.9729, 0.4791, 0.9597], ["O", 0.4967, 0.5095, 0.9629], ["O", 0.8518, 0.8676, 0.9113], ["O", 0.6743, 0.81, 0.6754], ["Ti", 0.3423, 0.8714, 0.7019], ["O", 0.0373, 0.1383, 0.852], ["O", 0.3582, 0.6902, 0.9633], ["Ti", 0.9652, 0.2993, 0.7019], ["O", 0.192, 0.9419, 0.7863], ["O", 0.5124, 0.2791, 0.7365], ["Ti", 0.8518, 0.0224, 0.9302], ["O", 0.1681, 0.7571, 0.8544], ["O", 0.397, 0.8281, 0.7894], ["O", 0.15, 0.3621, 0.6742], ["O", 0.4729, 0.1001, 0.7893], ["O", 0.799, 0.7854, 0.8522], ["O", 0.6803, 0.9907, 0.9083], ["Ti", 0.4516, 0.3428, 0.7044], ["O", 0.2697, 0.3805, 0.9009], ["O", 0.7067, 0.1239, 0.776], ["O", 0.2394, 0.2442, 0.7867], ["Ti", 0.2885, 0.9366, 0.8684], ["O", 0.6602, 0.867, 0.9602], ["O", 0.436, 0.2465, 0.9012], ["O", 0.8263, 0.1696, 0.9618], ["O", 0.4783, 0.0093, 0.7302], ["O", 0.4803, 0.9806, 0.6726], ["O", 0.9395, 0.0103, 0.7925], ["O", 0.6748, 0.864, 0.7416], ["O", 0.4639, 0.4926, 0.674], ["Ti", 0.5077, 0.8719, 0.9324], ["O", 0.5529, 0.574, 0.9036], ["O", 0.0716, 0.4319, 0.8574], ["O", 0.4533, 0.0022, 0.9024], ["O", 0.884, 0.8272, 0.725], ["Hf", 0.2103, 0.7857, 0.7666], ["O", 0.9676, 0.1888, 0.9088], ["O", 0.6741, 0.3263, 0.9617], ["O", 0.8786, 0.6769, 0.6741], ["Ti", 0.0267, 0.8468, 0.7], ["Ti", 0.4523, 0.4065, 0.8806], ["O", 0.554, 0.6084, 0.7972], ["Ti", 0.9271, 0.4466, 0.764], ["O", 0.6437, 0.2311, 0.8425], ["O", 0.1394, 0.839, 0.9607], ["O", 0.8158, 0.3251, 0.7262], ["O", 0.3319, 0.6842, 0.6729], ["O", 0.9805, 0.9931, 0.9605], ["Hf", 0.5004, 0.7248, 0.7709], ["O", 0.7678, 0.4043, 0.7845], ["O", 0.6561, 0.8925, 0.8015], ["O", 0.3436, 0.4134, 0.8461], ["Ti", 0.8179, 0.3219, 0.9407], ["O", 0.0775, 0.6043, 0.7915], ["O", 0.9939, 0.316, 0.7794], ["O", 0.8447, 0.1705, 0.6732], ["O", 0.3171, 0.7253, 0.7312], ["Ti", 0.751, 0.6709, 0.8852], ["O", 0.1157, 0.4481, 0.7286], ["Ti", 0.6369, 0.1059, 0.8777], ["O", 0.1916, 0.3812, 0.9616], ["O", 0.462, 0.9611, 0.8478], ["Ti", 0.9805, 0.8112, 0.9346], ["O", 0.7485, 0.2712, 0.9012], ["O", 0.1978, 0.9654, 0.9054], ["O", 0.9592, 0.5994, 0.7344], ["Ti", 0.057, 0.5764, 0.8372], ["Hf", 0.8294, 0.0429, 0.7618], ["O", 0.9788, 0.171, 0.7297], ["Ti", 0.1544, 0.3304, 0.761], ["O", 0.8458, 0.6891, 0.9622], ["Hf", 0.3071, 0.536, 0.7058], ["Ti", 0.3632, 0.0914, 0.9273], ["Ti", 0.5676, 0.0038, 0.8117], ["Ti", 0.0975, 0.2923, 0.8766], ["O", 0.9664, 0.4729, 0.6749], ["O", 0.4725, 0.9997, 0.9607], ["O", 0.0259, 0.9832, 0.6741], ["Ti", 0.6827, 0.3956, 0.8262], ["O", 0.3565, 0.1926, 0.6754], ["O", 0.3001, 0.3469, 0.7237], ["O", 0.1779, 0.8322, 0.6721], ["O", 0.6361, 0.4876, 0.86], ["O", 0.4974, 0.6244, 0.7287], ["Hf", 0.8553, 0.9756, 0.8342], ["Ti", 0.8165, 0.4947, 0.7036], ["O", 0.2793, 0.0679, 0.8429], ["O", 0.4927, 0.3301, 0.8085], ["Ti", 0.397, 0.4344, 0.8059], ["O", 0.7322, 0.0609, 0.8468], ["O", 0.6668, 0.359, 0.6742], ["Ti", 0.3092, 0.1184, 0.8025], ["O", 0.4138, 0.7204, 0.9091], ["O", 0.8781, 0.5321, 0.8387], ["O", 0.9063, 0.6712, 0.9034], ["Hf", 0.3624, 0.5319, 0.9353], ["O", 0.3286, 0.1657, 0.962], ["Ti", 0.5805, 0.1675, 0.7523], ["O", 0.2988, 0.5077, 0.7767], ["O", 0.6776, 0.5416, 0.7146], ["O", 0.1893, 0.8838, 0.7258], ["Ti", 0.6891, 0.7301, 0.7122]]}, "structure_after_r2scan": {"lattice_angstrom": [[9.228, 5.328, 0.0], [-9.228, 5.328, 0.0], [0.0, 0.0, 43.087]], "sites_fractional": [["Si", 0.9956, 0.4944, 0.6369], ["Si", 0.1704, 0.8321, 0.6336], ["Si", 0.0064, 0.9985, 0.6365], ["Si", 0.1639, 0.3352, 0.6362], ["Si", 0.3347, 0.6687, 0.6348], ["Si", 0.3382, 0.1691, 0.637], ["Si", 0.4965, 0.4974, 0.6366], ["Si", 0.6703, 0.8275, 0.6388], ["Si", 0.4986, 0.9963, 0.6356], ["Si", 0.6675, 0.3357, 0.6369], ["Si", 0.8425, 0.6662, 0.6364], ["Si", 0.8334, 0.1631, 0.6353], ["C", 0.165, 0.6622, 0.6213], ["C", 0.335, 0.0016, 0.6209], ["C", 0.1696, 0.1692, 0.6229], ["C", 0.3326, 0.5002, 0.6215], ["C", 0.5054, 0.8322, 0.6219], ["C", 0.5014, 0.3343, 0.6216], ["C", 0.6696, 0.6627, 0.6234], ["C", 0.8352, 0.9956, 0.623], ["C", 0.6663, 0.1662, 0.6228], ["C", 0.8342, 0.4986, 0.6213], ["C", 0.0031, 0.8329, 0.6206], ["C", 0.9982, 0.3312, 0.621], ["Si", 0.1656, 0.665, 0.5775], ["Si", 0.3337, 0.0009, 0.5774], ["Si", 0.1672, 0.1672, 0.5782], ["Si", 0.333, 0.4999, 0.5776], ["Si", 0.5017, 0.8331, 0.5779], ["Si", 0.5003, 0.3336, 0.5778], ["Si", 0.6672, 0.6657, 0.5784], ["Si", 0.8333, 0.9985, 0.5783], ["Si", 0.6664, 0.1668, 0.5781], ["Si", 0.8333, 0.4997, 0.5776], ["Si", 0.0001, 0.8331, 0.5772], ["Si", 0.9997, 0.3333, 0.5775], ["C", 0.1667, 0.5, 0.5631], ["C", 0.3333, 0.8333, 0.5631], ["C", 0.1667, 1.0, 0.5631], ["C", 0.3333, 0.3333, 0.5631], ["C", 0.5, 0.6667, 0.5631], ["C", 0.5, 0.1667, 0.5631], ["C", 0.6667, 0.5, 0.5631], ["C", 0.8333, 0.8333, 0.5631], ["C", 0.6667, 1.0, 0.5631], ["C", 0.8333, 0.3333, 0.5631], ["C", 0.0, 0.6667, 0.5631], ["C", 0.0, 0.1667, 0.5631], ["Si", 0.1667, 0.5, 0.5191], ["Si", 0.3333, 0.8333, 0.5191], ["Si", 0.1667, 1.0, 0.5191], ["Si", 0.3333, 0.3333, 0.5191], ["Si", 0.5, 0.6667, 0.5191], ["Si", 0.5, 0.1667, 0.5191], ["Si", 0.6667, 0.5, 0.5191], ["Si", 0.8333, 0.8333, 0.5191], ["Si", 0.6667, 1.0, 0.5191], ["Si", 0.8333, 0.3333, 0.5191], ["Si", 0.0, 0.6667, 0.5191], ["Si", 0.0, 0.1667, 0.5191], ["C", 0.1667, 0.6667, 0.5045], ["C", 0.3333, 0.0, 0.5045], ["C", 0.1667, 0.1667, 0.5045], ["C", 0.3333, 0.5, 0.5045], ["C", 0.5, 0.8333, 0.5045], ["C", 0.5, 0.3333, 0.5045], ["C", 0.6667, 0.6667, 0.5045], ["C", 0.8333, 0.0, 0.5045], ["C", 0.6667, 0.1667, 0.5045], ["C", 0.8333, 0.5, 0.5045], ["C", 0.0, 0.8333, 0.5045], ["C", 0.0, 0.3333, 0.5045], ["Si", 0.1667, 0.6667, 0.4607], ["Si", 0.3333, 0.0, 0.4607], ["Si", 0.1667, 0.1667, 0.4607], ["Si", 0.3333, 0.5, 0.4607], ["Si", 0.5, 0.8333, 0.4607], ["Si", 0.5, 0.3333, 0.4607], ["Si", 0.6667, 0.6667, 0.4607], ["Si", 0.8333, 0.0, 0.4607], ["Si", 0.6667, 0.1667, 0.4607], ["Si", 0.8333, 0.5, 0.4607], ["Si", 0.0, 0.8333, 0.4607], ["Si", 0.0, 0.3333, 0.4607], ["C", 1.0, 0.5, 0.4462], ["C", 0.1667, 0.8333, 0.4462], ["C", 0.0, 0.0, 0.4462], ["C", 0.1667, 0.3333, 0.4462], ["C", 0.3333, 0.6667, 0.4462], ["C", 0.3333, 0.1667, 0.4462], ["C", 0.5, 0.5, 0.4462], ["C", 0.6667, 0.8333, 0.4462], ["C", 0.5, 1.0, 0.4462], ["C", 0.6667, 0.3333, 0.4462], ["C", 0.8333, 0.6667, 0.4462], ["C", 0.8333, 0.1667, 0.4462], ["Si", 1.0, 0.5, 0.4023], ["Si", 0.1667, 0.8333, 0.4023], ["Si", 0.0, 0.0, 0.4023], ["Si", 0.1667, 0.3333, 0.4023], ["Si", 0.3333, 0.6667, 0.4023], ["Si", 0.3333, 0.1667, 0.4023], ["Si", 0.5, 0.5, 0.4023], ["Si", 0.6667, 0.8333, 0.4023], ["Si", 0.5, 1.0, 0.4023], ["Si", 0.6667, 0.3333, 0.4023], ["Si", 0.8333, 0.6667, 0.4023], ["Si", 0.8333, 0.1667, 0.4023], ["C", 0.1667, 0.6667, 0.3876], ["C", 0.3333, 0.0, 0.3876], ["C", 0.1667, 0.1667, 0.3876], ["C", 0.3333, 0.5, 0.3876], ["C", 0.5, 0.8333, 0.3876], ["C", 0.5, 0.3333, 0.3876], ["C", 0.6667, 0.6667, 0.3876], ["C", 0.8333, 0.0, 0.3876], ["C", 0.6667, 0.1667, 0.3876], ["C", 0.8333, 0.5, 0.3876], ["C", 0.0, 0.8333, 0.3876], ["C", 0.0, 0.3333, 0.3876], ["H", 0.1667, 0.6667, 0.3628], ["H", 0.3333, 0.0, 0.3628], ["H", 0.1667, 0.1667, 0.3628], ["H", 0.3333, 0.5, 0.3628], ["H", 0.5, 0.8333, 0.3628], ["H", 0.5, 0.3333, 0.3628], ["H", 0.6667, 0.6667, 0.3628], ["H", 0.8333, 0.0, 0.3628], ["H", 0.6667, 0.1667, 0.3628], ["H", 0.8333, 0.5, 0.3628], ["H", 0.0, 0.8333, 0.3628], ["H", 0.0, 0.3333, 0.3628], ["Si", 0.9949, 0.4963, 0.9977], ["Si", 0.1639, 0.838, 0.9986], ["Si", 0.9981, 0.0029, 0.0002], ["Si", 0.1702, 0.3408, 0.9989], ["Si", 0.3357, 0.6685, 0.0004], ["Si", 0.332, 0.1667, 0.9999], ["Si", 0.5005, 0.5019, 0.0008], ["Si", 0.6653, 0.8373, 0.9996], ["Si", 0.4925, 0.9983, 0.0002], ["Si", 0.6656, 0.3333, 0.0003], ["Si", 0.836, 0.6719, 0.9999], ["Si", 0.8308, 0.1664, 0.0013], ["C", 0.1639, 0.667, 0.0116], ["C", 0.3297, 0.0001, 0.0151], ["C", 0.1666, 0.1703, 0.0134], ["C", 0.3347, 0.5031, 0.0156], ["C", 0.4993, 0.8359, 0.0149], ["C", 0.4996, 0.3337, 0.0141], ["C", 0.668, 0.6706, 0.0137], ["C", 0.8317, 0.0013, 0.0149], ["C", 0.6629, 0.1653, 0.0145], ["C", 0.8325, 0.5018, 0.0137], ["C", 0.0003, 0.8373, 0.0149], ["C", 0.9994, 0.3342, 0.0139], ["Si", 0.1656, 0.6664, 0.0573], ["Si", 0.3323, 0.9997, 0.0585], ["Si", 0.1666, 0.1674, 0.0578], ["Si", 0.3334, 0.5004, 0.0586], ["Si", 0.5001, 0.8338, 0.0585], ["Si", 0.4999, 0.3331, 0.0582], ["Si", 0.6671, 0.6677, 0.058], ["Si", 0.8329, 0.9999, 0.0586], ["Si", 0.6655, 0.166, 0.0584], ["Si", 0.8333, 0.5003, 0.0579], ["Si", 0.0004, 0.8342, 0.0583], ["Si", 0.0003, 0.3337, 0.058], ["C", 0.1667, 0.5, 0.0729], ["C", 0.3333, 0.8333, 0.0729], ["C", 0.1667, 1.0, 0.0729], ["C", 0.3333, 0.3333, 0.0729], ["C", 0.5, 0.6667, 0.0729], ["C", 0.5, 0.1667, 0.0729], ["C", 0.6667, 0.5, 0.0729], ["C", 0.8333, 0.8333, 0.0729], ["C", 0.6667, 1.0, 0.0729], ["C", 0.8333, 0.3333, 0.0729], ["C", 0.0, 0.6667, 0.0729], ["C", 0.0, 0.1667, 0.0729], ["Si", 0.1667, 0.5, 0.1169], ["Si", 0.3333, 0.8333, 0.1169], ["Si", 0.1667, 1.0, 0.1169], ["Si", 0.3333, 0.3333, 0.1169], ["Si", 0.5, 0.6667, 0.1169], ["Si", 0.5, 0.1667, 0.1169], ["Si", 0.6667, 0.5, 0.1169], ["Si", 0.8333, 0.8333, 0.1169], ["Si", 0.6667, 1.0, 0.1169], ["Si", 0.8333, 0.3333, 0.1169], ["Si", 0.0, 0.6667, 0.1169], ["Si", 0.0, 0.1667, 0.1169], ["C", 0.1667, 0.6667, 0.1315], ["C", 0.3333, 0.0, 0.1315], ["C", 0.1667, 0.1667, 0.1315], ["C", 0.3333, 0.5, 0.1315], ["C", 0.5, 0.8333, 0.1315], ["C", 0.5, 0.3333, 0.1315], ["C", 0.6667, 0.6667, 0.1315], ["C", 0.8333, 0.0, 0.1315], ["C", 0.6667, 0.1667, 0.1315], ["C", 0.8333, 0.5, 0.1315], ["C", 0.0, 0.8333, 0.1315], ["C", 0.0, 0.3333, 0.1315], ["Si", 0.1667, 0.6667, 0.1753], ["Si", 0.3333, 0.0, 0.1753], ["Si", 0.1667, 0.1667, 0.1753], ["Si", 0.3333, 0.5, 0.1753], ["Si", 0.5, 0.8333, 0.1753], ["Si", 0.5, 0.3333, 0.1753], ["Si", 0.6667, 0.6667, 0.1753], ["Si", 0.8333, 0.0, 0.1753], ["Si", 0.6667, 0.1667, 0.1753], ["Si", 0.8333, 0.5, 0.1753], ["Si", 0.0, 0.8333, 0.1753], ["Si", 0.0, 0.3333, 0.1753], ["C", 1.0, 0.5, 0.1898], ["C", 0.1667, 0.8333, 0.1898], ["C", 0.0, 0.0, 0.1898], ["C", 0.1667, 0.3333, 0.1898], ["C", 0.3333, 0.6667, 0.1898], ["C", 0.3333, 0.1667, 0.1898], ["C", 0.5, 0.5, 0.1898], ["C", 0.6667, 0.8333, 0.1898], ["C", 0.5, 1.0, 0.1898], ["C", 0.6667, 0.3333, 0.1898], ["C", 0.8333, 0.6667, 0.1898], ["C", 0.8333, 0.1667, 0.1898], ["Si", 1.0, 0.5, 0.2337], ["Si", 0.1667, 0.8333, 0.2337], ["Si", 0.0, 0.0, 0.2337], ["Si", 0.1667, 0.3333, 0.2337], ["Si", 0.3333, 0.6667, 0.2337], ["Si", 0.3333, 0.1667, 0.2337], ["Si", 0.5, 0.5, 0.2337], ["Si", 0.6667, 0.8333, 0.2337], ["Si", 0.5, 1.0, 0.2337], ["Si", 0.6667, 0.3333, 0.2337], ["Si", 0.8333, 0.6667, 0.2337], ["Si", 0.8333, 0.1667, 0.2337], ["C", 0.1667, 0.6667, 0.2484], ["C", 0.3333, 0.0, 0.2484], ["C", 0.1667, 0.1667, 0.2484], ["C", 0.3333, 0.5, 0.2484], ["C", 0.5, 0.8333, 0.2484], ["C", 0.5, 0.3333, 0.2484], ["C", 0.6667, 0.6667, 0.2484], ["C", 0.8333, 0.0, 0.2484], ["C", 0.6667, 0.1667, 0.2484], ["C", 0.8333, 0.5, 0.2484], ["C", 0.0, 0.8333, 0.2484], ["C", 0.0, 0.3333, 0.2484], ["H", 0.1667, 0.6667, 0.2732], ["H", 0.3333, 0.0, 0.2732], ["H", 0.1667, 0.1667, 0.2732], ["H", 0.3333, 0.5, 0.2732], ["H", 0.5, 0.8333, 0.2732], ["H", 0.5, 0.3333, 0.2732], ["H", 0.6667, 0.6667, 0.2732], ["H", 0.8333, 0.0, 0.2732], ["H", 0.6667, 0.1667, 0.2732], ["H", 0.8333, 0.5, 0.2732], ["H", 0.0, 0.8333, 0.2732], ["H", 0.0, 0.3333, 0.2732], ["O", 0.969, 0.4688, 0.9594], ["O", 0.4999, 0.5016, 0.9633], ["O", 0.8739, 0.8738, 0.9112], ["O", 0.677, 0.8062, 0.6771], ["Ti", 0.337, 0.8534, 0.7005], ["O", 0.0296, 0.0887, 0.857], ["O", 0.3593, 0.6752, 0.9625], ["Ti", 0.9711, 0.2782, 0.7022], ["O", 0.1584, 0.886, 0.7871], ["O", 0.5196, 0.2568, 0.7339], ["Ti", 0.8516, 0.0084, 0.9328], ["O", 0.1599, 0.7145, 0.8565], ["O", 0.3805, 0.789, 0.7886], ["O", 0.1525, 0.3533, 0.6744], ["O", 0.4407, 0.0533, 0.7874], ["O", 0.7675, 0.7327, 0.8545], ["O", 0.6728, 0.9741, 0.9122], ["Ti", 0.4633, 0.3325, 0.7034], ["O", 0.2601, 0.3441, 0.9016], ["O", 0.6872, 0.0835, 0.7761], ["O", 0.2299, 0.2045, 0.7849], ["Ti", 0.2761, 0.895, 0.8703], ["O", 0.6653, 0.8571, 0.9612], ["O", 0.3975, 0.1756, 0.9016], ["O", 0.8216, 0.164, 0.9624], ["O", 0.4781, 0.9796, 0.7297], ["O", 0.4764, 0.9754, 0.6727], ["O", 0.9219, 0.9802, 0.7971], ["O", 0.6852, 0.8393, 0.7477], ["O", 0.4702, 0.4883, 0.6748], ["Ti", 0.5001, 0.8431, 0.9335], ["O", 0.5423, 0.5136, 0.9035], ["O", 0.0642, 0.3941, 0.8563], ["O", 0.4246, 0.9476, 0.9054], ["O", 0.8905, 0.8182, 0.7251], ["Hf", 0.1786, 0.737, 0.7632], ["O", 0.9606, 0.1793, 0.9104], ["O", 0.6749, 0.3204, 0.9619], ["O", 0.8819, 0.6747, 0.6746], ["Ti", 0.0321, 0.8493, 0.6988], ["Ti", 0.4239, 0.3369, 0.8826], ["O", 0.5464, 0.5757, 0.8017], ["Ti", 0.9276, 0.4113, 0.7649], ["O", 0.6322, 0.175, 0.837], ["O", 0.1606, 0.8567, 0.9602], ["O", 0.8288, 0.315, 0.7249], ["O", 0.3335, 0.6776, 0.6731], ["O", 0.9818, 0.0005, 0.9622], ["Hf", 0.5019, 0.6965, 0.7748], ["O", 0.7636, 0.3645, 0.7838], ["O", 0.6345, 0.8599, 0.8083], ["O", 0.3281, 0.3486, 0.846], ["Ti", 0.813, 0.311, 0.94], ["O", 0.0709, 0.561, 0.7931], ["O", 0.9862, 0.273, 0.7776], ["O", 0.8439, 0.1634, 0.6731], ["O", 0.3, 0.7004, 0.7295], ["Ti", 0.7219, 0.5911, 0.8818], ["O", 0.1209, 0.4252, 0.7296], ["Ti", 0.6306, 0.0722, 0.8797], ["O", 0.1908, 0.3702, 0.9619], ["O", 0.4569, 0.9221, 0.8506], ["Ti", 0.9745, 0.7926, 0.9296], ["O", 0.7305, 0.2462, 0.9011], ["O", 0.1664, 0.9057, 0.9049], ["O", 0.9742, 0.5836, 0.7387], ["Ti", 0.0453, 0.537, 0.838], ["Hf", 0.8392, 0.0348, 0.7643], ["O", 0.9777, 0.1438, 0.7281], ["Ti", 0.1666, 0.3072, 0.7594], ["O", 0.8584, 0.6901, 0.9622], ["Hf", 0.3112, 0.526, 0.7055], ["Ti", 0.3275, 0.0236, 0.9336], ["Ti", 0.5349, 0.9594, 0.8115], ["Ti", 0.0847, 0.2529, 0.8777], ["O", 0.9704, 0.4743, 0.6752], ["O", 0.4657, 0.982, 0.9618], ["O", 0.0274, 0.9858, 0.6741], ["Ti", 0.6735, 0.3461, 0.8245], ["O", 0.3595, 0.1863, 0.675], ["O", 0.31, 0.3358, 0.7241], ["O", 0.1779, 0.8288, 0.6716], ["O", 0.6114, 0.414, 0.8603], ["O", 0.4977, 0.6139, 0.7302], ["Hf", 0.8398, 0.9331, 0.8393], ["Ti", 0.8268, 0.4845, 0.7041], ["O", 0.268, 0.0227, 0.8423], ["O", 0.492, 0.2954, 0.8055], ["Ti", 0.3938, 0.3934, 0.8069], ["O", 0.7497, 0.0401, 0.8562], ["O", 0.6697, 0.3581, 0.675], ["Ti", 0.2777, 0.0627, 0.8017], ["O", 0.4327, 0.6925, 0.9088], ["O", 0.8635, 0.4905, 0.8401], ["O", 0.8847, 0.6327, 0.9039], ["Hf", 0.3616, 0.5062, 0.9348], ["O", 0.3328, 0.1532, 0.962], ["Ti", 0.5642, 0.132, 0.7533], ["O", 0.2981, 0.4749, 0.7783], ["O", 0.6902, 0.5354, 0.7166], ["O", 0.1881, 0.8705, 0.7256], ["Ti", 0.6934, 0.7213, 0.7137]]}, "definitions": "The barrier for holes is the channel's valence edge less the insulator's, and that for electrons is the insulator's conduction edge less the channel's. By our own rule, the glass's valence edge passes over one filled level for every 20 anions, which in oxides usually puts it 0.2 to 0.7 eV under the highest, and with nitrogen can put it further. Its conduction edge passes over up to as many empty levels that are spread over fewer than ten atoms.", "run_times": ["r²SCAN and HSE06 on the channel's crystal (8 atoms): 8 s on 16 vCPUs (Intel Xeon).", "melt, quench and vibrations of the glass with PET-MAD, 6 runs (105 atoms): 1,801 to 2,863 s each on 4 vCPUs (AMD EPYC).", "r²SCAN relaxation of the glass in the DFT code, 6 runs (105 atoms): 238 to 705 s each on 16 vCPUs (AMD EPYC, Intel Xeon).", "levels of the glass in the DFT code, once with HSE06 and twice with dielectric-dependent PBE0, 6 runs (105 atoms): 349 to 1,155 s each on 16 vCPUs (AMD EPYC, Intel Xeon).", "melt and quench of the insulator on the channel with PET-MAD, 10 runs (270 atoms): 1,122 to 3,413 s each on 16 vCPUs (AMD EPYC, Intel Xeon).", "r²SCAN relaxation of the stack in the DFT code, 10 runs (366 atoms): 233 to 692 s each on 16 vCPUs (AMD EPYC, Intel Xeon)."]}